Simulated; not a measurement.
{"conductor": "TaC (rock salt)", "space_group": "Fm-3m (225)", "shape": "a free-standing (111) film with both faces ending in Ta", "atoms_in_the_bare_cut's_repeat": "Ta3C2", "nominal_thickness_nm_at_r²SCAN's_lattice": 0.64, "series": ["The (111) films of TaC (rock salt) with both faces ending in Ta", "Conductors' bare films of about 0.7 nm in thickness"], "about": "The ballistic conductance counts the channels that are open along the current, with the atoms at rest. It's the most that this perfect periodic structure could pass, with ideal contacts, and isn't a resistivity: a real line conducts far less once it's longer than a mean free path, and roughness can scatter its surface's states most.", "method": "Plane-wave PAW DFT in VASP, in r²SCAN, PBEsol, RPBE and PBEsol+SOC, at 450 eV, with the datasets C and Ta_pv, about 15 Å of vacuum and no dipole correction. The structure is r²SCAN's, and in PBEsol and RPBE it's scaled evenly to that method's own bulk volume, without being relaxed again. PBEsol+SOC adds spin–orbit coupling to PBEsol's converged potential, without further self-consistency. The self-consistent run, which gives the work function, has a Gaussian smearing of 0.06 eV, and k-points that span 60 Å or more. In its fixed potential we took the bands and their slopes at 1045 k-points in r²SCAN, on a mesh that is 4 times as fine near the Fermi level. Our own script then continued each level linearly across its cell of that mesh, found the chemical potential at 300 K, and averaged the number of open channels over the electrons' energies. The bulk's values are calculated likewise, along the same direction. The nominal thickness is that of a layer that holds the conductor's atoms at the bulk's mean volume for an atom. The excess energy is at 0 K, over as much of the bulk crystal as its atoms make, with the rest as Ta metal. That is a lower bound, as the conductor may form a richer compound before it can stand beside that element. 1 fΩ m² is 10⁻¹⁵ Ω m², and one quantum is 77.5 µS.", "structure_found_by": "It's a flat cut through the crystal. It keeps r²SCAN's bulk lattice along its plane, in the shortest repeat. PBEsol relaxed all its atoms, both as cut and from a shaken start with no symmetry. The shaken one ended no lower, to within 4 meV, so r²SCAN then relaxed the other. Longer repeats and other packings weren't searched, so it needn't be the lowest form, and a real film might reconstruct or break up. r²SCAN's relaxation has 0.1 eV of smearing, and k-points that span 40 Å or more. With those it also tried a start with parallel moments and one with mixed signs. No moment of 0.1 μB stayed that lowers the cell by 3 meV, so the final runs start with no spin.", "tests": "Our sums gave free electrons' exact conductance within 1% in one, two and three dimensions, but they can miscount at a node or a small gap, usually upwards, unless the mesh there is very fine. Several metals' bulk conductances are within about 1% of those that a second code, our DFT code, gave by another method, and CoSi's and CuAl2's within 3%. A finer mesh moved most tested bulks' by at most about 1%. In seven films, of Cu, Ru, Mo, NiAl, MoP, CoSi and NbAs, a cutoff of 600 eV, 5 Å more vacuum, denser k-points or a finer mesh for the bands moved r²SCAN's conductance by at most 1.1%, its excess energy by 0.4% and its work function by 0.03 eV (0.7%). ", "lab_check": "The conductance hasn't been checked against measurements. The work functions missed our check, on 24 clean faces of ten elements, in films of 1.5 nm or more, against Derry, Kern and Worth's recommended values (as arXiv:1902.07811 quotes them). On average r²SCAN's were 0.28 eV (5.9%) off, PBEsol's 0.20 eV (4.2%) and RPBE's 0.41 eV (8.7%), mostly too low, where our mark was 5%. Their changes between faces were 38 to 43% off, against a mark of 35%, though about 89% had the right sign.", "results": {"r²SCAN": {"ballistic_conductance_along": {"[10-1]": {"in_quanta_of_2e2_over_h_per_nm_of_width": 6.16, "per_area_of_the_cross_section_per_fOhm_m2": 0.74, "the_bulk's_per_fOhm_m2": 1.07, "over_the_bulk's": 0.689, "quanta_with_the_chemical_potential_shifted_by_eV": {"-0.2": 8.18, "-0.1": 7.01, "+0.1": 5.96, "+0.2": 5.8}, "conductivity_over_the_bulk's_if_all_states_had_one_lifetime": 0.353}, "[1-21]": {"in_quanta_of_2e2_over_h_per_nm_of_width": 6.46, "per_area_of_the_cross_section_per_fOhm_m2": 0.776, "the_bulk's_per_fOhm_m2": 1.11, "over_the_bulk's": 0.701, "quanta_with_the_chemical_potential_shifted_by_eV": {"-0.2": 8.22, "-0.1": 7.16, "+0.1": 6.23, "+0.2": 5.94}, "conductivity_over_the_bulk's_if_all_states_had_one_lifetime": 0.353}}, "density_of_states_at_the_chemical_potential_per_eV_and_atom_of_the_conductor": 0.431, "the_bulk's_density_of_states": 0.3, "work_function_eV": 4.92, "excess_energy_eV_per_atom": 0.481, "excess_energy_per_nominal_surface_J_m2": 2.23}, "PBEsol": {"lengths_scaled_by": 0.9945, "ballistic_conductance_along": {"[10-1]": {"in_quanta_of_2e2_over_h_per_nm_of_width": 7.85, "per_area_of_the_cross_section_per_fOhm_m2": 0.949, "the_bulk's_per_fOhm_m2": 1.08, "over_the_bulk's": 0.876, "quanta_with_the_chemical_potential_shifted_by_eV": {"-0.2": 9.67, "-0.1": 9.7, "+0.1": 6.19, "+0.2": 5.87}, "conductivity_over_the_bulk's_if_all_states_had_one_lifetime": 0.392}, "[1-21]": {"in_quanta_of_2e2_over_h_per_nm_of_width": 8.14, "per_area_of_the_cross_section_per_fOhm_m2": 0.984, "the_bulk's_per_fOhm_m2": 1.12, "over_the_bulk's": 0.882, "quanta_with_the_chemical_potential_shifted_by_eV": {"-0.2": 9.73, "-0.1": 9.87, "+0.1": 6.47, "+0.2": 6.06}, "conductivity_over_the_bulk's_if_all_states_had_one_lifetime": 0.392}}, "density_of_states_at_the_chemical_potential_per_eV_and_atom_of_the_conductor": 0.706, "the_bulk's_density_of_states": 0.309, "work_function_eV": 4.95, "excess_energy_eV_per_atom": 0.501, "excess_energy_per_nominal_surface_J_m2": 2.35}, "RPBE": {"lengths_scaled_by": 1.0068, "ballistic_conductance_along": {"[10-1]": {"in_quanta_of_2e2_over_h_per_nm_of_width": 6.72, "per_area_of_the_cross_section_per_fOhm_m2": 0.802, "the_bulk's_per_fOhm_m2": 1.06, "over_the_bulk's": 0.758, "quanta_with_the_chemical_potential_shifted_by_eV": {"-0.2": 8.97, "-0.1": 8.96, "+0.1": 6.0, "+0.2": 5.79}, "conductivity_over_the_bulk's_if_all_states_had_one_lifetime": 0.357}, "[1-21]": {"in_quanta_of_2e2_over_h_per_nm_of_width": 6.99, "per_area_of_the_cross_section_per_fOhm_m2": 0.834, "the_bulk's_per_fOhm_m2": 1.09, "over_the_bulk's": 0.764, "quanta_with_the_chemical_potential_shifted_by_eV": {"-0.2": 8.99, "-0.1": 9.08, "+0.1": 6.26, "+0.2": 5.94}, "conductivity_over_the_bulk's_if_all_states_had_one_lifetime": 0.357}}, "density_of_states_at_the_chemical_potential_per_eV_and_atom_of_the_conductor": 0.6, "the_bulk's_density_of_states": 0.321, "work_function_eV": 4.73, "excess_energy_eV_per_atom": 0.428, "excess_energy_per_nominal_surface_J_m2": 1.96}, "PBEsol+SOC": {"lengths_scaled_by": 0.9945, "ballistic_conductance_along": {"[10-1]": {"in_quanta_of_2e2_over_h_per_nm_of_width": 7.5, "per_area_of_the_cross_section_per_fOhm_m2": 0.906, "the_bulk's_per_fOhm_m2": 1.08, "over_the_bulk's": 0.839, "quanta_with_the_chemical_potential_shifted_by_eV": {"-0.2": 9.03, "-0.1": 9.42, "+0.1": 6.07, "+0.2": 5.75}, "conductivity_over_the_bulk's_if_all_states_had_one_lifetime": 0.368}, "[1-21]": {"in_quanta_of_2e2_over_h_per_nm_of_width": 7.77, "per_area_of_the_cross_section_per_fOhm_m2": 0.939, "the_bulk's_per_fOhm_m2": 1.11, "over_the_bulk's": 0.844, "quanta_with_the_chemical_potential_shifted_by_eV": {"-0.2": 9.07, "-0.1": 9.56, "+0.1": 6.36, "+0.2": 5.96}, "conductivity_over_the_bulk's_if_all_states_had_one_lifetime": 0.368}}, "density_of_states_at_the_chemical_potential_per_eV_and_atom_of_the_conductor": 0.706, "the_bulk's_density_of_states": 0.312}}, "agreement_on_the_conductance_per_area": {"[10-1]": {"range_across_methods_as_percent_of_their_mean": 25, "it_is": "below the bulk's in every method"}, "[1-21]": {"range_across_methods_as_percent_of_their_mean": 24, "it_is": "below the bulk's in every method"}}, "inside_the_film": {"about": "In r²SCAN. The shares of the conductance along [10-1] weigh each state by its projections on the atoms' spheres, which favour d orbitals.", "layers": 5, "spacings_of_the_top_layers_in_the_bulk_and_here_A": [[1.29, 1.095], [1.29, 1.339], [1.29, 1.339]], "percent_of_the_conductance_by_layer_from_the_top": [["Ta", 36.5], ["C", 3.6], ["Ta", 19.8], ["C", 3.6], ["Ta", 36.5]]}, "structure_in_r²SCAN": {"repeat_A": [[3.1587, 0.0, 0.0], [1.5793, 2.7355, 0.0]], "currents'_directions": {"[10-1]": [1.0, 0.0, 0.0], "[1-21]": [0.0, -1.0, 0.0]}, "atoms_A": [["Ta", 3.159, 1.824, 7.667], ["C", 0.0, 0.0, 8.761], ["Ta", 1.579, 0.912, 10.1], ["C", 3.159, 1.824, 11.439], ["Ta", 0.0, 0.0, 12.533]]}, "run_times": ["r²SCAN relaxation of a bulk crystal, in VASP, 4 runs (1 to 2 atoms): 11 to 32 s each on 16 vCPUs (AMD EPYC, Intel Xeon).", "r²SCAN bands of a bulk crystal, in VASP (2 atoms): 261 s on 16 vCPUs (Intel Xeon).", "PBEsol relaxation of a bulk crystal, in VASP, 4 runs (1 to 2 atoms): 5 to 17 s each on 16 vCPUs (AMD EPYC, Intel Xeon).", "PBEsol bands of a bulk crystal, in VASP (2 atoms): 81 s on 16 vCPUs (Intel Xeon).", "RPBE relaxation of a bulk crystal, in VASP, 4 runs (1 to 2 atoms): 8 to 15 s each on 16 vCPUs (AMD EPYC, Intel Xeon).", "RPBE bands of a bulk crystal, in VASP (2 atoms): 110 s on 16 vCPUs (Intel Xeon).", "PBEsol bands with spin–orbit coupling of a bulk crystal, in VASP (2 atoms): 362 s on 16 vCPUs (Intel Xeon).", "PBEsol relaxation of a film, in VASP, 2 runs (5 atoms): 60 to 163 s each on 16 vCPUs (AMD EPYC, Intel Xeon).", "r²SCAN relaxation of a film, in VASP (5 atoms): 117 s on 16 vCPUs (Intel Xeon).", "r²SCAN single point of a film, in VASP, 2 runs (5 atoms): 153 to 303 s each on 16 vCPUs (AMD EPYC).", "r²SCAN bands of a film, in VASP (5 atoms): 1,119 s on 16 vCPUs (Intel Xeon).", "r²SCAN single point of a bulk crystal, in VASP, 2 runs (1 to 2 atoms): 65 to 75 s each on 16 vCPUs (AMD EPYC, Intel Xeon).", "PBEsol bands of a film, in VASP (5 atoms): 380 s on 16 vCPUs (AMD EPYC).", "PBEsol single point of a bulk crystal, in VASP, 2 runs (1 to 2 atoms): 13 to 21 s each on 16 vCPUs (AMD EPYC, Intel Xeon).", "RPBE bands of a film, in VASP (5 atoms): 450 s on 16 vCPUs (AMD EPYC).", "RPBE single point of a bulk crystal, in VASP, 2 runs (1 to 2 atoms): 8 to 24 s each on 16 vCPUs (AMD EPYC).", "PBEsol bands with spin–orbit coupling of a film, in VASP (5 atoms): 2,087 s on 16 vCPUs (AMD EPYC)."]}